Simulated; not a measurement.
{"formula": "C17H14FeO3", "space_group": "P-1", "property": "relaxed structure and formation energy", "method": {"name": "r²SCAN+rVV10", "program": "dft", "known_error": "On molecular and organic crystals with hydrogen in our tests, none with a Hubbard U, it put 14 formation energies 0.1 eV per atom below their measured enthalpies, and made volumes 5% too small, on average. Its competing phases and elements may have used any of our builds. Put on one zero, their energies agreed within 0.13 meV per atom in nine of ten, but about one magnetic run in fifty ended in another state."}, "notes": ["The hull is built from a list of measured and predicted phases of these elements, in the same method. Most of those were relaxed by a learned potential and then loosely by DFT, which in a few left the potential's cell as it was.", "In our tests the cohesive energies of 22 transition metals missed by 0.4 eV per atom on average, and a compound carries its elements' errors in proportion.", "The formation energy leaves out zero-point energy, which matters with so much hydrogen.", "The cohesive energy is relative to free atoms, and not to free molecules.", "An organic compound can lie far above the hull and still keep, since its bonds change only over high barriers.", "The groups are judged by their atoms' distances, and leave out bonds to metals.", "A label such as H1 counts that element's sites, in the structure's order.", "Our list of phases has no other structure of this formula, so none was compared.", "In a crystal of molecules, the gap in r²SCAN+rVV10 was typically 35 to 45% narrower than by G₀W₀ in our tests."], "values": {"formation_energy_eV_per_atom": -0.144, "energy_above_hull_meV_per_atom": 218, "cohesive_energy_eV_per_atom": 5.21, "band_gap_eV": 2.55, "gap_is_direct": true, "least_direct_gap_eV": 2.55, "density_g_per_cm3": 1.6, "volume_Å3_per_atom": 9.53, "magnetic_order": "none", "covalent_groups_of_non_metals_per_formula_unit": {"C14H14": 1, "CO": 3}, "dimensions_of_bonding": 0, "is_polar": false, "nearest_neighbours_Å": {"H–C": 1.08, "C–O": 1.15, "C–C": 1.35, "Fe–C": 1.75}, "neighbours": {"Fe": "7 C (3 at 1.75 to 1.77 and 4 at 2.04 to 2.21 Å)", "H1, H2, H3, H4, H5, H6, H7, H8, H9, H10, H11, H12, H13 and H14": "1 C at 1.08 to 1.10 Å", "C1, C2 and C3": "1 H at 1.08 Å, 2 C at 1.41 to 1.51 Å (C–C–C 115 to 119°) and 1 Fe at 2.04 to 2.11 Å", "C4 and C6": "2 H at 1.09 to 1.10 Å (106° apart) and 2 C at 1.51 to 1.53 Å (C–C–C 112°)", "C5": "3 C (1 at 1.43, 1 at 1.45 and 1 at 1.51 Å) and 1 Fe at 2.21 Å", "C7, C10, C11, C13, C15, C16 and C17": "1 H at 1.08 to 1.09 Å and 2 C at 1.35 to 1.45 Å (C–C–C 119 to 127°)", "C8, C9 and C14": "1 O at 1.15 Å and 1 Fe at 1.75 to 1.77 Å (O–C–Fe 175 to 178°)", "C12": "3 C (1 at 1.40, 1 at 1.41 and 1 at 1.45 Å)", "O1, O2 and O3": "1 C at 1.15 Å"}, "lowest_mixture_of_other_formulas": [{"formula": "C", "share_of_atoms": 0.409}, {"formula": "CH4", "space_group": "I-43m", "share_of_atoms": 0.381, "formation_energy_eV_per_atom": -0.258, "structure_is_from": "the Materials Project"}, {"formula": "H2O", "space_group": "R-3", "share_of_atoms": 0.143, "formation_energy_eV_per_atom": -1.067, "structure_is_from": "the Materials Project"}, {"formula": "Fe3O4", "space_group": "Fd-3m", "share_of_atoms": 0.067, "formation_energy_eV_per_atom": -1.677, "structure_is_from": "the Materials Project"}], "energy_above_that_mixture_meV_per_atom": 218}, "structure": {"cell": {"a": 7.597, "b": 8.015, "c": 11.819, "alpha": 98.35, "beta": 103.78, "gamma": 102.63}, "sites": [["Fe", "2i", 0.1813, 0.426, 0.2762], ["H", "2i", -0.0128, 0.925, 0.1356], ["H", "2i", 0.0379, 0.2085, 0.0508], ["H", "2i", 0.0716, 0.9446, 0.3383], ["H", "2i", 0.1253, 0.6595, 0.6323], ["H", "2i", 0.1249, 0.3711, 0.5467], ["H", "2i", 0.1912, 0.6834, 0.8561], ["H", "2i", 0.1699, 0.4031, 0.7346], ["H", "2i", 0.2218, 0.0226, 0.147], ["H", "2i", 0.2625, 0.4401, 0.9522], ["H", "2i", 0.2993, 0.0661, 0.3516], ["H", "2i", 0.299, 0.0606, 0.5321], ["H", "2i", 0.4498, -0.0054, 0.7058], ["H", "2i", 0.4498, 0.257, 0.0492], ["H", "2i", 0.4563, 0.9666, 0.0757], ["C", "2i", 0.0451, 0.7197, 0.6823], ["C", "2i", 0.0454, 0.1978, 0.1421], ["C", "2i", 0.0821, 0.7335, 0.8064], ["C", "2i", 0.1031, 0.0415, 0.1795], ["C", "2i", 0.1097, 0.22, 0.3759], ["C", "2i", 0.1511, 0.0594, 0.3147], ["C", "2i", 0.1668, 0.2614, 0.5054], ["C", "2i", 0.1626, 0.5601, 0.1711], ["C", "2i", 0.2445, 0.6079, 0.3954], ["C", "2i", 0.2583, 0.1699, 0.5745], ["C", "2i", 0.2537, 0.3228, 0.7754], ["C", "2i", 0.3075, 0.1986, 0.7037], ["C", "2i", 0.3048, 0.3432, 0.8982], ["C", "2i", 0.398, 0.3801, 0.282], ["C", "2i", 0.4107, 0.0939, 0.7601], ["C", "2i", 0.4095, 0.2393, 0.9529], ["C", "2i", 0.4613, 0.1142, 0.883], ["O", "2i", 0.1476, 0.643, 0.0994], ["O", "2i", 0.2921, 0.7305, 0.4708], ["O", "2i", 0.4659, 0.6614, 0.7173]], "relaxed_in": "r²SCAN+rVV10", "before_relaxation": {"source": "a measured one from the Crystallography Open Database", "space_group": "P-1", "cell": {"a": 7.848, "b": 8.247, "c": 11.934, "alpha": 97.59, "beta": 103.03, "gamma": 101.42}, "sites": [["Fe", "2i", 0.1805, 0.4146, 0.2731], ["H", "2i", 0.0005, 0.9475, 0.1414], ["H", "2i", 0.037, 0.213, 0.062], ["H", "2i", 0.0742, 0.9607, 0.3299], ["H", "2i", 0.105, 0.669, 0.643], ["H", "2i", 0.139, 0.35, 0.542], ["H", "2i", 0.156, 0.682, 0.842], ["H", "2i", 0.1914, 0.3861, 0.7297], ["H", "2i", 0.202, 0.0297, 0.149], ["H", "2i", 0.263, 0.411, 0.926], ["H", "2i", 0.2716, 0.0572, 0.3387], ["H", "2i", 0.293, 0.076, 0.531], ["H", "2i", 0.4317, 0.0052, 0.7062], ["H", "2i", 0.437, 0.251, 0.016], ["H", "2i", 0.4863, 0.9608, 0.0926], ["C", "2i", 0.0376, 0.721, 0.6837], ["C", "2i", 0.0455, 0.1998, 0.1428], ["C", "2i", 0.0732, 0.7318, 0.8045], ["C", "2i", 0.0988, 0.0451, 0.1775], ["C", "2i", 0.1115, 0.2171, 0.3722], ["C", "2i", 0.1458, 0.058, 0.3107], ["C", "2i", 0.1685, 0.2529, 0.5], ["C", "2i", 0.1676, 0.5518, 0.1686], ["C", "2i", 0.2406, 0.5901, 0.3916], ["C", "2i", 0.2565, 0.166, 0.5686], ["C", "2i", 0.2579, 0.3162, 0.7649], ["C", "2i", 0.3049, 0.1931, 0.6956], ["C", "2i", 0.3074, 0.3368, 0.8839], ["C", "2i", 0.3954, 0.3693, 0.278], ["C", "2i", 0.4, 0.09, 0.7509], ["C", "2i", 0.4035, 0.2333, 0.9375], ["C", "2i", 0.4493, 0.11, 0.8715], ["O", "2i", 0.1548, 0.6342, 0.0997], ["O", "2i", 0.2825, 0.706, 0.464], ["O", "2i", 0.4734, 0.669, 0.7209]]}}, "measured": ["Measured at an unlisted temperature: a = 7.848 Å, b = 8.247 Å, c = 11.934 Å, α = 97.59°, β = 103.03° and γ = 101.42° (Chen and Li, Organometallics, 2007; COD 4072478). The relaxed volume is 8.0% smaller. In the measured cell, the relaxed fractional coordinates put every atom but H within 0.20 Å of its measured place, and every H within 0.38 Å. A measured place of H is often rough, above all where it was found with X-rays, which hardly see H and put it too near the atom that it is bonded to."], "notes_on_the_results": {"notes": ["DFT reaches this structure both by itself and after a learned potential has taken the relaxation's first steps. No distortion of lower symmetry was looked for, except any that an order of spins or orbitals brings, so the crystal may be unstable against one.", "Its volume ends 8% smaller than in the measured structure from which it began. The calculation leaves out thermal and zero-point expansion.", "The strongest bonds, judged by their lengths, form separate FeH₁₄C₁₇O₃ groups, and the shortest contact between those is H–H at 2.15 Å. Between atoms other than H it is O–O at 3.08 Å.", "The formation energy is relative to ferromagnetic bcc Fe, H₂ molecules, graphite and O₂ molecules.", "No moments survive from a start with parallel spins.", "The band gap is direct, at Γ. The valence bands are as high at a point near k = (−0.33, 0.08, 0.33), to within 0.01 eV. Here k is in the reciprocal axes of the conventional cell."]}, "run_times": {"relaxation_and_ground_state": ["The learned potential PET-OMat, first guess at the structure, which DFT may not use (70 atoms): 53 s on 4 vCPUs (Intel Xeon).", "r²SCAN+rVV10 single point, 2 runs (70 atoms, spin-polarised): 24 s (18 k-points) and 38 s (12 k-points) on 16 vCPUs (Intel Xeon).", "r²SCAN+rVV10 relaxation, 5 runs (70 atoms): from 18 s (18 k-points, 2 steps) to 83 s (12 k-points, 16 steps) on 16 vCPUs (Intel Xeon), summing to 3.7 min.", "r²SCAN+rVV10 single point with band energies, 2 runs (70 atoms, 18 k-points): 26 s (bands at 37 k-points) and 43 s (bands at 77 k-points) on 16 vCPUs (Intel Xeon).", "Together these used 97 vCPU-minutes."]}}